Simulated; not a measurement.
{"formula": "KIO2F2", "space_group": "Pca2_1", "property": "orbital make-up of the electronic states", "method": {"name": "r²SCAN, with Löwdin's projections of the states", "program": "our DFT code", "known_error": "In our tests on 61 crystals, our DFT code and VASP agreed within 0.05 eV on a centre and 1 point on a share nine times in ten, but another choice of orbitals often changes a share by 10 to 60% of itself, and typically moves a centre by 0.1 eV, or by 0.3 for an early metal's d and 0.7 for a metal's p."}, "notes": ["Our DFT code projects the states on free atoms' orbitals, made orthogonal by Löwdin's method, and our own script averages over energy, so counts and shares are approximate.", "A shell's centre is the mean energy of the middle 80% of its filled states, over all its element's atoms, and its marks are the means around their 10% and 90% points. Its count includes its share of the bonds, so a formally empty shell has one too.", "What a shell has below the lowest energy that is counted, as in the 2s bands of N, O and F, is left out, so its count can be short.", "Energies are from the valence-band top, and states are counted down to −12 eV, or −17 for K 3p. A shell may have gaps between its marks, so its centre is a mean and needn't be a level. Weight in a distant band can pull a mark far out, and the centre too.", "The shares of the highest filled and the lowest empty state are means over any states that are degenerate with them. Those within 0.3 eV can differ, since a flatter band nearby can outweigh that state.", "The rest of the states lies in shells that aren't named, such as most elements' outer s, or in no orbital, as between the atoms. Most metals' empty p shells aren't projected on, so their neighbours' counts and shares take in part of that weight.", "These states are calculated without spin–orbit coupling, which would split I 5p.", "The remaining notes are on the crystal's structure and ground state.", "The gap of a halide in r²SCAN is typically 25 to 35% too narrow, by our tests.", "With spin–orbit coupling a gap in r²SCAN is usually too narrow, so it needn't be nearer the real one than the gap without."], "values": {"filled_shells": {"K 3p": {"electrons_per_atom": 6.0, "centre_eV": -10.63, "lower_mark_eV": -10.8, "upper_mark_eV": -10.4}, "I 5p": {"electrons_per_atom": 2.1, "centre_eV": -4.81, "lower_mark_eV": -7.3, "upper_mark_eV": -1.4}, "O 2p": {"electrons_per_atom": 4.9, "centre_eV": -1.67, "lower_mark_eV": -4.8, "upper_mark_eV": -0.3}, "F 2p": {"electrons_per_atom": 5.6, "centre_eV": -3.07, "lower_mark_eV": -5.6, "upper_mark_eV": -1.7}}, "shares_within_0.3_eV_of_the_valence_band_top_percent": {"O 2p": 71, "F 2p": 12, "I 5p": 6, "the rest": 11}, "shares_within_0.3_eV_of_the_conduction_band_bottom_percent": {"I 5p": 57, "O 2p": 17, "F 2p": 12, "the rest": 14}, "shares_of_the_highest_filled_state_percent": {"O 2p": 68, "F 2p": 11, "I 5p": 8, "the rest": 13}, "shares_of_the_lowest_empty_state_percent": {"I 5p": 60, "O 2p": 15, "F 2p": 14, "the rest": 12}}, "structure": {"cell": {"a": 8.296, "b": 6.076, "c": 8.319}, "sites": [["K", "4a", 0.2108, 0.0374, 0], ["I", "4a", -0.003, 0.4319, 0.2838], ["O", "4a", 0.0433, 0.6527, 0.9853], ["O", "4a", 0.2002, 0.3386, 0.2606], ["F", "4a", 0.0692, 0.7278, 0.3635], ["F", "4a", 0.0794, 0.8706, 0.7069]], "relaxed_in": "r²SCAN", "starting_structure": "a calculated one from the Materials Project"}, "ground_state": {"method": "r²SCAN", "program": "our DFT code", "energy_above_hull_meV_per_atom": 0, "magnetic_order": "none"}, "notes_on_the_results": {"notes": ["The highest energy at which K 3p holds most of the states is −10.35 eV, with no empty range between that and the next filled states."]}, "run_times": {"this_property": ["Our DFT code, r²SCAN single point with density of states (24 atoms, 36 k-points, 441-point k-mesh for the density of states): 63 s on 16 vCPUs (AMD EPYC)."]}}